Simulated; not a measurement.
{"formula": "WSe2", "space_group": "P6_3/mmc", "property": "relaxed structure and ground state", "method": {"name": "vdW-DF2", "program": "VASP 6.6.1", "in_general": "The crystal is relaxed with density functional theory in VASP, a plane-wave PAW code, using vdW-DF2, a nonlocal van der Waals functional, with spin. DFT starts from a learned potential's guess (PET-MAD or PET-OMat) where that lies near the starting structure, and from the starting structure too where the guess goes far. A few collinear magnetic orders are tried wherever a moment survives, and the relaxation keeps the starting symmetry unless such an order lowers it. All this is at 0 K, for perfectly ordered crystals, without zero-point energy, spin–orbit coupling or a Hubbard U. VASP gives the energies, forces and stresses, and our own optimiser moves the atoms and the cell, with the stress corrected for the finite cutoff."}, "values": {"volume_Å3_per_atom": 23.45, "density_g_per_cm3": 8.07, "formation_energy_eV_per_atom": -0.424, "band_gap_eV": 0.99, "least_direct_gap_eV": 1.22, "magnetic_order": "none"}, "structure": {"cell": {"a": 3.44, "c": 13.726}, "sites": [["W", "2c", "1/3", "2/3", 0.25], ["Se", "4f", "1/3", "2/3", 0.6261]], "relaxed_in": "vdW-DF2", "starting_structure": "a measured one from the Crystallography Open Database", "before_relaxation": {"space_group": "P6_3/mmc", "cell": {"a": 3.282, "c": 12.96}, "sites": [["W", "2c", "1/3", "2/3", 0.25], ["Se", "4f", "1/3", "2/3", 0.6211]]}}, "measured": ["Measured at an unlisted temperature: a = 3.282 Å and c = 12.960 Å (Schutte et al., Journal of Solid State Chemistry, 1987; COD 9012193). The relaxed volume is 16.4% larger. In the measured cell, the relaxed fractional coordinates put every atom within 0.07 Å of its measured place."], "notes_on_the_results": {"notes": ["Relaxed WSe₂: space group P6_3/mmc, 6 atoms in the primitive cell, 23.45 Å³ per atom, 8.07 g/cm³", "Neighbours: W has 6 Se at 2.62 Å and 6 W at 3.44 Å [WSe₆ trigonal prism]. Se has 3 W at 2.62 Å.", "The strongest bonds, judged by their lengths, form layers, and the shortest contact between those is Se–Se at 3.99 Å.", "DFT ends in this structure both from the starting structure and from a learned potential's guess.", "Formation energy: −0.424 eV per atom, from bcc W (space group Im-3m) and trigonal Se (space group P3_121).", "Magnetism: no moments survive from a start with parallel spins.", "Band gap (vdW-DF2): 0.99 eV, indirect, from Γ to K. The least direct gap is 1.22 eV, at K."]}, "run_times": {"this_calculation": ["VASP, vdW-DF2 single point, 3 runs (6 atoms): from 31 s (72 k-points, spin-polarised, light settings) to 45 s (400 k-points) on 16 vCPUs (AMD EPYC), summing to 2.0 min.", "The learned potential PET-OMat, finite-difference Hessian to precondition DFT's relaxation, 3 runs (6 atoms): 8 to 10 s each on 4 vCPUs (AMD EPYC), summing to 27 s.", "VASP, vdW-DF2 relaxation, 3 runs (6 atoms): from 76 s (72 k-points, 6 steps) to 1.8 min (243 k-points, 3 steps) on 16 vCPUs, summing to 4.8 min.", "VASP, vdW-DF2 single point with band energies (6 atoms, 243 k-points, bands at 107 k-points): 64 s on 16 vCPUs (AMD EPYC).", "Together these used 2.1 vCPU-hours."]}}